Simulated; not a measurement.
{"title": "H₂O breaking the last Ge–Ge back bond of (*Ge)GeH₃, on Ge(111), with one H on each top Ge atom", "sort": "cleavage of the last back bond", "process": "chemical etching, by neutral molecules or atoms in a vacuum, with no ions, light or solvent", "equation": "(*Ge)GeH₃ + H₂O(g) → *GeH + GeH₃(OH)(g)", "notation": "A star marks an atom that is bound to the rest of the solid, a dot a dangling bond, and (g) one molecule or atom in the gas.", "surface": "Ge(111), with one H on each top Ge atom. In place of one H, a further Ge atom with H, H and H was bound to the surface.", "molecules": ["H₂O, water"], "series": [{"series": "A molecule breaks one of a surface atom's bonds (the proton's relay: none; the surface: Ge(111), with one H on each top Ge atom; the site: 1; the bond: to *Ge (a back bond); the atom's end groups: H₃; the atom's bonds to the solid: 1; the added atom: Ge)", "what_changes": "the etchant", "here": "H₂O"}, {"series": "A molecule breaks one of a surface atom's bonds (the etchant: H₂O; the proton's relay: none; the surface: Ge(111), with one H on each top Ge atom; the site: 1; the bond: to *Ge (a back bond); the atom's bonds to the solid: 1; the added atom: Ge)", "what_changes": "the atom's end groups", "here": "H₃"}], "method": {"slab": "The slab was cut from the bulk crystal, with 3 bilayers and an H-capped back. The lowest bilayer and its H are held. For this record DFT relaxed all but the 27 held atoms of the slab's 75 (Ge₅₅H₂₀), in a periodic cell of 12.00 by 12.00 Å at 120° (1.25 nm²) that is 27.5 Å high. The cell's sides and the held atoms' places were set beforehand, with our DFT code, another plane-wave PAW code.", "dft": "Plane-wave PAW DFT in VASP 6.6.1, with a cutoff of 500 eV, a 2×2 mesh of k-points shifted from Γ by 0.5 and 0.5 of a step, Gaussian smearing of 0.01 eV and a dipole correction. Each gas is one molecule in a box, at the same cutoff. The PAW datasets are VASP's Ge_GW, Ge_d, H_GW and O_GW_new, whose projectors are applied in real space on slabs. Of an element's two, the one with the d shell as valence is for its atoms in the bonds that the search named, those that leave, those bound to N, O or F before the step, and a gas's. Structures were converged on r²SCAN+rVV10's own forces, to 0.045 eV/Å unless a doubt says otherwise, by our optimiser, in which a learned potential only chooses the next point. Each energy is then a single point from a fresh start, with its total moment held at a whole number. Where a closed shell on a slab had orbitals that polarise easily, or a narrow gap, a start with opposed moments was tried too, and a triplet if that won, if the gap was narrow or, in r²SCAN+rVV10, if one atom had filled and empty levels close together. A molecule with a small gap was tried at other total moments. Other methods began from r²SCAN+rVV10's moments, and on a slab kept an open shell's total. The lowest state is given, and that search can miss a lower one. The values in HSE06-D3(BJ), rev-vdW-DF2 and RPBE are such single points on r²SCAN+rVV10's structures, and not those methods' own minima or saddles. RPBE has no dispersion term, so can put a state that dispersion binds, as it does a large adsorbed molecule, far too high. The values on a finer k-mesh are single points on the same structures. Short launches in RPBE start each run, seed its spins, and print the charges of r²SCAN+rVV10's orbitals, which they then hold still. Their energies and forces, of which VASP can warn, aren't used. HSE06's exact exchange is on VASP's coarser grid (PRECFOCK = Fast), which by an estimate puts about 1% of such cases off by 0.02 to 0.05 eV, or over 10% of a small value.", "search": "Paths were searched with the potential PET-MAD (PET-MAD-S 1.6, learned from r²SCAN without spin), with D3(BJ) added. From 1 choice of reacting atoms it relaxed 112 poses with the bonds half made, tried to climb from 18 of them to saddles, and drove the bonds from 10 other starts, and found 10 paths, repeats included. 4 of the lowest paths were then tried in DFT. The record gives one that runs downhill from the gas if there is one, and otherwise the lowest, preferring those without side reactions. Each saddle has a negative curvature in DFT, and was followed down on both sides. A lower path, or another reaction altogether, may exist. Any barrier between the gas and the path's start wasn't searched for in DFT. Beside those counts, a second search from 40 new starts, with another learned potential, offered DFT two further paths. The lowest product was also sought by a second search, from new starts.", "clusters": "A value “on a cluster” is the slab's in HSE06-D3(BJ), plus the named method's less HSE06-D3(BJ)'s on H14Ge5O, which is cut from each structure around the reacting atoms, with H on its 9 cut bonds. A gas is its own cluster. Those runs are PySCF's, all-electron and scalar-relativistic (X2C), with density fitting and no counterpoise correction. The functionals are in x2c-TZVPPall with added diffuse functions, and the VV10 and rVV10 terms are evaluated on densities that were converged without them. CCSD(T) is on restricted Hartree–Fock orbitals in x2c-TZVPPall, with a frozen core, and without the empty natural orbitals that MP2 and HSE06 hardly fill. MP2 adds those orbitals and the step to x2c-QZVPPall with diffuse functions, without extrapolating. Whatever the cluster leaves out, such as most of a molecule's binding by dispersion, stays the hybrid's. As a test of the cut, the change from r²SCAN+rVV10 to HSE06-D3(BJ) in the barrier differs by 0.03 eV between cluster and slab, or 2% of that value. In six steps of deposition, ωB97M-V's values on a cluster lay a mean 0.07 eV (6%) from its values on the whole slab in our DFT code, mostly binding more, and 0.19 eV (25%) for one adsorption.", "zero_point_terms": "They are harmonic, from the vibrations of 11 atoms at and around the reacting bonds, with all the others held. DFT's are from central differences of 0.03 Å, which soften the turning of an X–H, so that a free H₂'s or HF's reads up to about 200i cm⁻¹. "}, "known_errors": ["Where 17 saddles from the same search were set against experiments, mostly for small molecules on silicon and metals, r²SCAN+rVV10's energy from the gas was off by 0.38 eV on average (70% of their mean size), and too low in 16. Against seven measured activation energies of eliminations from silanes, halodisilanes and germanes in the gas, r²SCAN+rVV10 with zero-point terms was off by 0.18 eV on average (8%), and missed our mark on the changes between like reactions (0.28 eV off, or about 100% of their mean size). On those molecules ωB97M-V (7%) and CCSD(T) (5%) met our marks. The highest step of one atom's removal didn't predict the measured activation energies of eight whole etches of Si and SiO₂, and missed our mark. Three of those, all by halogens or their atoms, had a stage for which no path to a stable product was found, and the other five were off by 0.8 eV on average (about 80%). These checks, and any counts of repeated searches, are from calculations in our DFT code, another code. The quickest 26 of 28 steps that were searched afresh in both codes had the same sort of outcome, though in one a search found only a part of the path. Their r²SCAN+rVV10 barriers and other energies differed by a mean 0.018 eV (under 2%), and by at most 0.05 eV but for two reaction energies (0.13 and 0.28 eV), whose searches probably found different products. The other 2 weren't compared.", "In a random 44 steps with a whole barrier, a harder search from another seed moved that by a mean 0.04 eV (3%), and lowered no highest saddle by over 0.05 eV, but in two it found only a barrier 0.3 or 0.5 eV (5 or 48%) higher. Of eight with a partial or stray path, it lowered one by 1.05 eV (75% of those barriers' mean). Of 11 with no barrier, it gave a saddle in one. ", "Energies are electronic ones, extrapolated to no smearing, with no zero-point, thermal or entropy terms and no spin–orbit coupling. They hold for this slab and coverage, and the slab's size wasn't varied for this case."], "reacting_bonds": {"mechanism_searched": "The reacting Ge atom gains OH, and the Ge atom from which it parts gains H.", "site_and_mechanism": "directly", "bonds_to_form": ["Ge72–O76", "Ge46–H77"], "bonds_to_break": ["O76–H77", "Ge72–Ge46"]}, "outcome": "One saddle was found on the path.", "values": [{"quantity": "barrier", "definition": "The energy of the saddle less that of the path's start.", "eV": {"r²SCAN+rVV10": 1.58, "CCSD(T) on a cluster": 1.82, "HSE06-D3(BJ)": 1.65, "rev-vdW-DF2": 1.43, "RPBE": 1.5, "ωB97M-V on a cluster": 1.74, "r²SCAN+rVV10 on a finer k-mesh": 1.58}, "agreement": "The slab's 3 methods with dispersion span 0.22 eV, or 14% of r²SCAN+rVV10's value.", "zero_point_term_to_add_eV": {"r²SCAN+rVV10": 0.02}}, {"quantity": "saddle's energy from the gas", "definition": "The energy of the saddle less that of the reactants apart. It's negative where the saddle lies below the gas's level.", "eV": {"r²SCAN+rVV10": 1.44, "CCSD(T) on a cluster": 1.71, "HSE06-D3(BJ)": 1.52, "rev-vdW-DF2": 1.31, "RPBE": 1.65, "ωB97M-V on a cluster": 1.6, "r²SCAN+rVV10 on a finer k-mesh": 1.44}, "agreement": "The slab's 3 methods with dispersion agree on the sign, and span 0.21 eV, or 15% of r²SCAN+rVV10's value. RPBE, without dispersion, has the same sign as r²SCAN+rVV10.", "zero_point_term_to_add_eV": {"r²SCAN+rVV10": 0.08}}, {"quantity": "reverse barrier", "definition": "The energy of the saddle less that of the path's end.", "eV": {"r²SCAN+rVV10": 1.17, "CCSD(T) on a cluster": 1.4, "HSE06-D3(BJ)": 1.13, "rev-vdW-DF2": 0.99, "RPBE": 1.16, "ωB97M-V on a cluster": 1.33, "r²SCAN+rVV10 on a finer k-mesh": 1.17}, "agreement": "The slab's 3 methods with dispersion span 0.18 eV, or 15% of r²SCAN+rVV10's value.", "zero_point_term_to_add_eV": {"r²SCAN+rVV10": 0.08}}, {"quantity": "largest rise", "definition": "Each method's own largest rise from one state to a later one, between the reactants and the products, among the states that it calculated. In r²SCAN+rVV10 it's from the path's start to the saddle.", "eV": {"r²SCAN+rVV10": 1.58, "CCSD(T) on a cluster": 1.82, "HSE06-D3(BJ)": 1.65, "rev-vdW-DF2": 1.43, "RPBE": 1.65, "ωB97M-V on a cluster": 1.74, "r²SCAN+rVV10 on a finer k-mesh": 1.58}, "agreement": "The slab's 3 methods with dispersion span 0.22 eV, or 14% of r²SCAN+rVV10's value.", "zero_point_term_to_add_eV": {"r²SCAN+rVV10": 0.02}}, {"quantity": "adsorption energy", "definition": "The energy of the path's start less that of the reactants apart. It's negative where the gas binds, before it reacts. Only places near the reacting sites were searched.", "eV": {"r²SCAN+rVV10": -0.14, "CCSD(T) on a cluster": -0.11, "HSE06-D3(BJ)": -0.12, "rev-vdW-DF2": -0.12, "RPBE": 0.15, "ωB97M-V on a cluster": -0.14, "r²SCAN+rVV10 on a finer k-mesh": -0.14}, "agreement": "The slab's 3 methods with dispersion agree on the sign, and span 0.02 eV, or 14% of r²SCAN+rVV10's value. RPBE, without dispersion, has the opposite sign to r²SCAN+rVV10.", "zero_point_term_to_add_eV": {"r²SCAN+rVV10": 0.06}}, {"quantity": "reaction energy", "definition": "The energy of the products apart less that of the reactants apart. It's negative where the step releases energy. The surface after was relaxed from this path's end, and may not be in its lowest form.", "eV": {"r²SCAN+rVV10": 0.5, "CCSD(T) on a cluster": 0.59, "HSE06-D3(BJ)": 0.69, "rev-vdW-DF2": 0.53, "RPBE": 0.33, "ωB97M-V on a cluster": 0.55, "r²SCAN+rVV10 on a finer k-mesh": 0.5}, "agreement": "The slab's 3 methods with dispersion agree on the sign, and span 0.19 eV, or 38% of r²SCAN+rVV10's value. RPBE, without dispersion, has the same sign as r²SCAN+rVV10.", "zero_point_term_to_add_eV": {"r²SCAN+rVV10": -0.02}}, {"quantity": "reaction energy before anything leaves", "definition": "The energy of the path's end less that of the reactants apart.", "eV": {"r²SCAN+rVV10": 0.27, "CCSD(T) on a cluster": 0.31, "HSE06-D3(BJ)": 0.39, "rev-vdW-DF2": 0.32, "RPBE": 0.5, "ωB97M-V on a cluster": 0.27, "r²SCAN+rVV10 on a finer k-mesh": 0.27}, "agreement": "The slab's 3 methods with dispersion agree on the sign, and span 0.12 eV, or 44% of r²SCAN+rVV10's value. RPBE, without dispersion, has the same sign as r²SCAN+rVV10.", "zero_point_term_to_add_eV": {"r²SCAN+rVV10": 0.0}}, {"quantity": "desorption energy of what leaves", "definition": "The energy of the products apart less that of the path's end. It includes the surface's relaxation afterwards, and no barrier to it was searched for.", "eV": {"r²SCAN+rVV10": 0.23, "CCSD(T) on a cluster": 0.27, "HSE06-D3(BJ)": 0.3, "rev-vdW-DF2": 0.22, "RPBE": -0.17, "ωB97M-V on a cluster": 0.28, "r²SCAN+rVV10 on a finer k-mesh": 0.23}, "agreement": "The slab's 3 methods with dispersion agree on the sign, and span 0.08 eV, or 35% of r²SCAN+rVV10's value. RPBE, without dispersion, has the opposite sign to r²SCAN+rVV10.", "zero_point_term_to_add_eV": {"r²SCAN+rVV10": -0.02}}], "rate_constants": {"about": "log₁₀ of rates in s⁻¹ over one saddle at one site, by harmonic transition-state theory. Each takes its method's energies, and r²SCAN+rVV10's quantum vibrations of the atoms that the zero-point terms cover, with those under 50 cm⁻¹ raised to that. The spread is that of the methods with dispersion. It isn't the whole error, since tunnelling, other paths, anharmonic motion and the other atoms' entropy are left out. None is given where a barrier is too low for the theory, or from a molecule that the method binds by under 3kT. They haven't been checked against measurements, and aren't rates of growth or etching.", "tables": [{"of": "From the gas over the saddle. It's for a free site and an ideal gas at 1 Torr, and holds while adsorbed molecules mostly desorb again. None is given where they would mostly fill the site.", "rates": [{"celsius": 25, "log10_per_second": {"r²SCAN+rVV10": -23.5, "CCSD(T) on a cluster": -28.1, "HSE06-D3(BJ)": -24.9, "rev-vdW-DF2": -21.3, "RPBE": -27.1, "ωB97M-V on a cluster": -26.2}, "spread_in_decades": 6.8}, {"celsius": 250, "log10_per_second": {"r²SCAN+rVV10": -12.7, "CCSD(T) on a cluster": -15.3, "HSE06-D3(BJ)": -13.5, "rev-vdW-DF2": -11.5, "RPBE": -14.8, "ωB97M-V on a cluster": -14.2}, "spread_in_decades": 3.8}, {"celsius": 600, "log10_per_second": {"r²SCAN+rVV10": -6.9, "CCSD(T) on a cluster": -8.5, "HSE06-D3(BJ)": -7.4, "rev-vdW-DF2": -6.1, "RPBE": -8.1, "ωB97M-V on a cluster": -7.8}, "spread_in_decades": 2.4}]}, {"of": "From the path's start over the saddle. The molecule can desorb instead, so this doesn't rank gases by how readily they react.", "rates": [{"celsius": 25, "log10_per_second": {"r²SCAN+rVV10": -15.6, "CCSD(T) on a cluster": null, "HSE06-D3(BJ)": null, "rev-vdW-DF2": null, "RPBE": null, "ωB97M-V on a cluster": -18.2}}]}, {"of": "Backwards from the path's end over the saddle. The molecule can desorb instead, so this doesn't rank gases by how readily they react.", "rates": [{"celsius": 25, "log10_per_second": {"r²SCAN+rVV10": -9.5, "CCSD(T) on a cluster": -13.4, "HSE06-D3(BJ)": -8.9, "rev-vdW-DF2": -6.5, "RPBE": null, "ωB97M-V on a cluster": -12.3}, "spread_in_decades": 6.9}, {"celsius": 250, "log10_per_second": {"r²SCAN+rVV10": -0.6, "CCSD(T) on a cluster": -2.8, "HSE06-D3(BJ)": -0.2, "rev-vdW-DF2": 1.2, "RPBE": null, "ωB97M-V on a cluster": -2.1}, "spread_in_decades": 4.0}, {"celsius": 600, "log10_per_second": {"r²SCAN+rVV10": null, "CCSD(T) on a cluster": 2.9, "HSE06-D3(BJ)": 4.4, "rev-vdW-DF2": null, "RPBE": null, "ωB97M-V on a cluster": 3.3}}]}]}, "notes": ["A separate search over sites and conformers found no product of this equation alone that lies more than 0.05 eV below this path's."], "states": {"about": "All of these are r²SCAN+rVV10's, unless a key names another method. An atom's number is its place in the cell, and a bonded neighbour is any atom within about 1.3 times the sum of the covalent radii, which at a saddle can be a mere contact. Energies count from the surface before the step, with any arriving gas far away. An imaginary wavenumber is from DFT's curvature along a direction that the optimiser's model gave, so its size is roughly a lower limit. Stiff vibrations are the harmonic ones above 1300 cm⁻¹, of the atoms around the reacting bonds alone. A slab's gap and edges are those of the whole thin slab at its k-points, surface states and underside included, so they aren't the material's own. Those points omit Γ, so they can overstate even the slab's gap, and serve only to compare states. Where a molecule has no bound empty level, its LUMO is a state of its box. The dipole is the whole cell's, and is positive where its positive end is on top. Bader's charges are left out where their basins were doubtful, and on a slab with covalent bonds between like atoms, where their signs can mislead. Hirshfeld's are on another scale, and are usually several times smaller. ", "in_order": [{"state": "the surface before the step", "is": "a minimum", "lengths_Å": {"Ge72–Ge46": 2.42}, "stiff_vibrations_per_cm": [2116, 2137, 2138], "bonded_neighbours_Å": {"Ge46": "Ge72 2.42, Ge40 2.44, Ge39 2.44, Ge37 2.45", "Ge72": "H75 1.53, H73 1.53, H74 1.53, Ge46 2.42"}, "hirshfeld_charges_e": {"Ge46": 0.0, "Ge72": 0.17}, "gap_eV": {"r²SCAN+rVV10": 1.49, "HSE06-D3(BJ)": 1.82}, "band_edges_from_the_vacuum_eV": {"r²SCAN+rVV10": {"highest_filled": -4.68, "lowest_empty": -3.19}, "HSE06-D3(BJ)": {"highest_filled": -4.85, "lowest_empty": -3.04}}, "dipole_e_Å": 0.01}, {"state": "the arriving gas", "is": "a molecule of H₂O", "lengths_Å": {"O76–H77": 0.96}, "stiff_vibrations_per_cm": [1629, 3778, 3882], "bonded_neighbours_Å": {"O76": "H77 0.96, H78 0.96", "H77": "O76 0.96"}, "hirshfeld_charges_e": {"O76": -0.31, "H77": 0.15}, "homo_lumo_gap_eV": {"r²SCAN+rVV10": 7.19, "HSE06-D3(BJ)": 7.95}}, {"state": "the path's start", "is": "a minimum", "energy_eV": -0.14, "lengths_Å": {"Ge72–O76": 3.14, "Ge46–H77": 4.24, "O76–H77": 0.96, "Ge72–Ge46": 2.43}, "stiff_vibrations_per_cm": [1624, 2102, 2155, 2177, 3709, 3800], "bonded_neighbours_Å": {"Ge46": "Ge72 2.43, Ge39 2.44, Ge40 2.44, Ge37 2.45", "Ge72": "H75 1.52, H74 1.52, H73 1.53, Ge46 2.43", "O76": "H78 0.96, H77 0.96", "H77": "O76 0.96"}, "hirshfeld_charges_e": {"Ge46": 0.01, "Ge72": 0.18, "O76": -0.28, "H77": 0.12}, "gap_eV": {"r²SCAN+rVV10": 1.49, "HSE06-D3(BJ)": 1.82}, "dipole_e_Å": -0.17}, {"state": "the saddle", "is": "a saddle", "energy_eV": 1.44, "lengths_Å": {"Ge72–O76": 2.02, "Ge46–H77": 2.25, "O76–H77": 1.01, "Ge72–Ge46": 3.14}, "angles_deg": {"H77–O76–Ge72": 98, "Ge46–Ge72–O76": 70, "O76–H77–Ge46": 140, "Ge72–Ge46–H77": 49}, "stiff_vibrations_per_cm": [1548, 2119, 2157, 2217, 2949, 3416], "bonded_neighbours_Å": {"Ge46": "Ge39 2.45, Ge40 2.46, Ge37 2.48", "Ge72": "H75 1.51, H73 1.52, H74 1.53, O76 2.02", "O76": "H78 0.98, H77 1.01, Ge72 2.02", "H77": "O76 1.01"}, "hirshfeld_charges_e": {"Ge46": -0.08, "Ge72": 0.36, "O76": -0.16, "H77": 0.1}, "gap_eV": {"r²SCAN+rVV10": 1.43, "HSE06-D3(BJ)": 1.77}, "dipole_e_Å": 0.45}, {"state": "the path's end", "is": "a minimum", "energy_eV": 0.27, "lengths_Å": {"Ge72–O76": 1.79, "Ge46–H77": 1.54, "O76–H77": 2.79, "Ge72–Ge46": 4.33}, "stiff_vibrations_per_cm": [2072, 2125, 2133, 2179, 3782], "bonded_neighbours_Å": {"Ge46": "H77 1.54, Ge39 2.43, Ge40 2.44, Ge37 2.44", "Ge72": "H75 1.52, H74 1.53, H73 1.53, O76 1.79", "O76": "H78 0.96, Ge72 1.79", "H77": "Ge46 1.54"}, "hirshfeld_charges_e": {"Ge46": 0.06, "Ge72": 0.36, "O76": -0.31, "H77": -0.06}, "gap_eV": {"r²SCAN+rVV10": 1.49, "HSE06-D3(BJ)": 1.82}, "dipole_e_Å": 0.01}, {"state": "the surface after the step", "is": "a minimum", "lengths_Å": {"Ge46–H77": 1.54}, "stiff_vibrations_per_cm": [2037], "bonded_neighbours_Å": {"Ge46": "H77 1.54, Ge39 2.44, Ge40 2.44, Ge37 2.44", "H77": "Ge46 1.54"}, "hirshfeld_charges_e": {"Ge46": 0.05, "H77": -0.06}, "gap_eV": {"r²SCAN+rVV10": 1.49, "HSE06-D3(BJ)": 1.82}, "band_edges_from_the_vacuum_eV": {"r²SCAN+rVV10": {"highest_filled": -4.69, "lowest_empty": -3.2}, "HSE06-D3(BJ)": {"highest_filled": -4.87, "lowest_empty": -3.05}}, "dipole_e_Å": 0.0}, {"state": "the leaving gas", "is": "a molecule of GeH₄O", "lengths_Å": {"Ge72–O76": 1.79}, "stiff_vibrations_per_cm": [2127, 2131, 2188, 3818], "bonded_neighbours_Å": {"Ge72": "H73 1.52, H74 1.53, H75 1.53, O76 1.79", "O76": "H78 0.96, Ge72 1.79"}, "hirshfeld_charges_e": {"Ge72": 0.37, "O76": -0.33}, "homo_lumo_gap_eV": {"r²SCAN+rVV10": 6.52, "HSE06-D3(BJ)": 7.24}}]}, "structures": {"about": "Positions in Å of the reacting groups and the atoms that hold them, with the vacuum along +z. The minima and saddles are r²SCAN+rVV10's. The slab is periodic in its plane, so two bonded atoms may be printed a cell apart.", "the path's start": "Ge37 2.01 8.07 14.13; Ge39 4.00 4.63 14.06; Ge40 5.99 8.07 14.04; Ge46 4.02 6.92 14.92; Ge72 4.39 6.75 17.31; H73 5.76 6.06 17.42; H74 4.49 8.12 17.95; H75 3.35 5.86 17.98; O76 1.71 8.23 17.98; H77 0.89 7.90 17.60; H78 1.80 9.12 17.62", "the saddle": "Ge37 2.08 8.02 14.03; Ge39 4.00 4.67 14.09; Ge40 5.94 8.04 14.09; Ge46 4.01 6.90 15.11; Ge72 4.72 7.65 18.07; H73 5.87 8.16 17.22; H74 4.61 8.51 19.33; H75 4.67 6.17 18.40; O76 2.80 8.13 17.68; H77 2.72 7.63 16.81; H78 2.64 9.07 17.44", "the path's end": "Ge37 2.01 8.09 14.08; Ge39 4.00 4.62 14.05; Ge40 6.00 8.08 14.10; Ge46 4.00 6.91 14.86; Ge72 5.30 8.50 18.68; H73 6.29 8.02 17.61; H74 5.96 9.56 19.57; H75 4.74 7.34 19.48; O76 3.85 9.20 17.89; H77 3.98 6.85 16.40; H78 4.05 10.05 17.48"}, "run_times": ["relaxations with the learned potential PET-MAD and D3(BJ) (75 atoms): 37 s on 8 vCPUs (Intel Xeon).", "search for the step's paths with the learned potential PET-MAD and D3(BJ) (78 atoms): 1,910 s on 16 vCPUs (Intel Xeon).", "starts for a second search with the learned potential PET-MAD and D3(BJ) (78 atoms): 140 s on 8 vCPUs (Intel Xeon).", "searches for saddles and their ends with a learned potential, and not DFT (78 atoms): 124 s on one shared H100.", "single points on a second search's paths with the learned potential PET-MAD and D3(BJ) (78 atoms): 59 s on 4 vCPUs (Intel Xeon).", "search for the lowest product with the learned potential PET-MAD and D3(BJ) (78 atoms): 78 s on 16 vCPUs (AMD EPYC).", "first guesses at the step's saddles with the learned potential PET-MAD and D3(BJ) (78 atoms): 261 s on 16 vCPUs (AMD EPYC).", "relaxations with a learned potential, and not DFT (72 atoms): 14 s on one shared H100.", "checks of the proposed structures with the learned potential PET-MAD and D3(BJ) (78 atoms): 32 s on 8 vCPUs (AMD EPYC).", "single points of a molecule or a capped cluster in HSE06-D3(BJ), ωB97M-V, r²SCAN+rVV10, in a triple-zeta basis, in PySCF, 7 runs (3 to 20 atoms): 12 to 163 s each on 8 vCPUs (AMD EPYC).", "CCSD(T) of a molecule or a capped cluster in a triple-zeta basis, with MP2 in a quadruple-zeta one, in PySCF, 5 runs (14 to 20 atoms): 275 to 1,963 s each on 16 vCPUs (AMD EPYC, Intel Xeon).", "CCSD(T) of a molecule or a capped cluster in a triple-zeta basis, with MP2 in a quadruple-zeta one, in PySCF, 2 runs (3 to 6 atoms): 6 to 20 s each on 8 vCPUs (AMD EPYC)."]}